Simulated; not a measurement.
{"material": "amorphous Zr₄₆Hf₃₁Ta₂₃ oxide", "nominal_atomic_percent": {"Hf": 9.95, "O": 67.9, "Ta": 7.38, "Zr": 14.77}, "how_its_cells_were_made": "The learned potential PET-MAD-S 1.6 cooled 6 melts of about 102 atoms (starting temperature 4000 to 4500 K) at 89 to 98 K/ps, with its pressure corrected to DFT's, to 45% of their starting temperature, and then to 300 K in a few ps. VASP, in r²SCAN+rVV10 without spin, then relaxed each glass's atoms and volume at 0 K. Springs kept the hot anions from pairing. So fast a quench leaves more disorder than a real glass has, and the composition may really crystallise or unmix.", "cells": 6, "density": {"method": "The volume that VASP's r²SCAN+rVV10 gave after the learned potential's quench.", "known_error": "It was 4% from the measured density (root mean square) in 45 oxide glasses and dense films.", "g_per_cm3": 7.36}, "thermal_conductivity": {"method": "Calculated by the harmonic theory of Allen and Feldman, in r²SCAN+rVV10 without spin, by our plane-wave PAW DFT code. That relaxed each cell's atoms again at its volume, to 0.003 eV/Å, and found its force constants by perturbation theory, at 500 eV and Γ. They were interpolated to 4×4×4 wavevectors, with the long-ranged forces of the Born charges. A mode's diffusivity sums its couplings to the others by the heat flux, and we gave that sum's delta function a Gaussian's standard deviation of 1.1 to 1.2 meV, which is four spacings of the lower half of the modes. The modes have Bose–Einstein statistics, and the structure is frozen at every temperature. Anharmonicity, the long free paths of sound waves, any electrons' heat and a film's interfaces are left out.", "known_error": "It usually reads low, and it failed its check on films. For about 55 bulk oxide glasses at room temperature, it gave a median 0.8 of the measured value, and 0.65 to 1.1 for eight in ten. About a quarter of those were measured as diffusivities, which we multiplied by our own heat capacities. For 19 oxide and nitride films the median was 0.8 too, but that range was 0.5 to 1.6, and it predicted the changes between one laboratory's films no better than assuming none. In–Zn and In–Ga–Zn oxides read 0.45 to 0.75, and no oxide of Hf or Zr could be checked. Other temperatures are nearly unchecked, and the cold values can be much lower still, as Si₃N₄'s was at 100 K.", "numerical_tests": "In tests on three to fourteen oxide cells each, other k-points, a higher cutoff or HSE06 moved the value at 300 K by under 2%. Twice the atoms moved Al₂O₃'s by 2%, and SiO₂'s by −1 ± 8%. VASP's force constants, with our own sum, agreed within 3% in two cells.", "at_300_k_w_per_m_k": 0.884, "its_standard_error_over_the_cells": 0.02, "by_cell_at_300_k_w_per_m_k": {"1": 0.864, "2": 0.946, "3": 0.93, "4": 0.872, "5": 0.845, "6": 0.85}, "thermal_diffusivity_at_300_k_mm2_per_s": 0.356, "by_temperature_w_per_m_k": {"100 K": 0.424, "150 K": 0.595, "200 K": 0.724, "250 K": 0.817, "300 K": 0.884, "400 K": 0.969, "500 K": 1.02, "600 K": 1.05}}, "minimum_thermal_conductivity": {"method": "Cahill and Pohl's formula, for comparison, with the speeds of sound from Voigt's averages of VASP's r²SCAN+rVV10 elastic constants. For those a learned potential proposed how the ions follow a strain.", "known_error": "For about 75 oxides and nitrides, the value at 300 K was a median 1.0 times the measured one, and 0.7 to 1.6 for eight in ten. Such cells' Young's moduli average about a fifth under the measured ones, so the speeds are probably a tenth low.", "longitudinal_and_transverse_speeds_km_per_s": [4.99, 2.61], "at_300_k_w_per_m_k": 0.94, "at_high_temperature_w_per_m_k": 1.1}, "thermodynamics": {"method": "Our harmonic sums over the same r²SCAN+rVV10 modes of our DFT code, at constant volume.", "known_error": "They weren't checked against measurements. They leave out anharmonicity, expansion, the glass transition and the configurational entropy.", "heat_capacity_j_per_g_k": {"100 K": 0.137, "150 K": 0.209, "200 K": 0.265, "250 K": 0.307, "300 K": 0.338, "400 K": 0.377, "500 K": 0.4, "600 K": 0.414}, "vibrational_entropy_at_300_k_j_per_k_and_mole_of_atoms": 19.5, "zero_point_energy_mev_per_atom": 69.3}, "vibrations": {"method": "Our sums over the same harmonic r²SCAN+rVV10 modes and Allen–Feldman diffusivities of our DFT code, with the cells pooled. A participation ratio is 1 where all atoms share a mode's energy equally.", "known_error": "They weren't checked against measurements. In four cells of various glasses, VASP's wavenumbers agreed within about 5 cm⁻¹ (root mean square). So small a cell describes the lowest band poorly, and overstates a localised mode's participation ratio.", "columns": ["per cent of the modes", "their mean diffusivity in mm²/s", "per cent of the conductivity at 300 K", "their mean participation ratio at Γ", "per cent of the infrared intensity at Γ, by the Born charges of every cell"], "by_wavenumber_per_cm": {"0 to 50": [1.6, 0.88, 5.3, 0.17, 0.1], "50 to 100": [6.9, 0.517, 13.1, 0.24, 0.6], "100 to 150": [9.2, 0.415, 13.9, 0.29, 1.6], "150 to 200": [9.0, 0.376, 12.0, 0.36, 3.1], "200 to 250": [8.7, 0.331, 9.9, 0.39, 6.0], "250 to 300": [8.0, 0.301, 7.8, 0.4, 11.2], "300 to 350": [7.4, 0.307, 7.0, 0.39, 12.4], "350 to 400": [7.1, 0.308, 6.3, 0.38, 13.1], "400 to 450": [7.0, 0.306, 5.8, 0.35, 11.8], "450 to 500": [6.5, 0.291, 4.7, 0.32, 10.3], "500 to 550": [6.0, 0.29, 4.0, 0.3, 7.3], "550 to 600": [5.3, 0.288, 3.1, 0.28, 7.0], "600 to 650": [4.5, 0.291, 2.5, 0.24, 5.1], "650 to 700": [3.4, 0.307, 1.7, 0.26, 3.2], "700 to 750": [3.0, 0.334, 1.5, 0.27, 2.4], "750 to 800": [2.8, 0.275, 1.0, 0.21, 2.2], "800 to 850": [1.9, 0.15, 0.3, 0.13, 0.9], "850 to 900": [1.0, 0.091, 0.1, 0.06, 1.1], "900 to 950": [0.4, 0.119, 0.0, 0.06, 0.5], "950 to 1000": [0.2, 0.041, 0.0, 0.04, 0.2]}}, "dielectric_response": {"method": "Perturbation theory in r²SCAN+rVV10 by our DFT code, on a shifted 2×2×2 mesh, with the ions' part from the harmonic modes at Γ. One soft mode can dominate that part in a cell, so these are medians over every cell.", "known_error": "These weren't themselves checked against measurements. In 356 oxide cells both constants were a median 2% above those of a method in VASP, whose static constant erred by about 25% against measured oxides. That one was 1.6 to 1.8 times too high for five of nine films with much La or Zr, and only 0.4 to 0.6 of the four highest measured constants, those of Nb₂O₅, SrTa₂O₆, LaLuO₃ and a bismuth borate.", "electronic_dielectric_constant": 4.57, "static_dielectric_constant": 21.6, "mean_born_charges_e": {"Hf": 5.13, "O": -2.53, "Ta": 5.88, "Zr": 5.23}}, "run_times": ["r²SCAN+rVV10 relaxation, perturbation theory with a field and Allen–Feldman sums in our DFT code, 6 runs (96 to 103 atoms): 650 to 828 s each on 16 vCPUs (AMD EPYC)."]}